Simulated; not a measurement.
{"title": "Si₃H₈(g) → SiH(SiH₃)₂* + H*, at two neighbouring rebonded atoms at a step's foot (bare Si and bare Si) on otherwise H-covered Si(001)-2×1 with rebonded SB steps", "sort": "dissociative adsorption", "process": "epitaxy on Si from the vapour, or its doping, pretreatment or contamination", "equation": "Si₃H₈(g) → SiH(SiH₃)₂* + H*", "surface": "H-covered Si(001)-2×1 with rebonded SB steps: a strip of the top layer, three dimers long, that repeats every eight surface spacings. The steps cross its dimer rows, and the lower terrace's first atoms are bonded to their edges. Each dangling bond bears H, except at the reacting site. The site is two neighbouring rebonded atoms at a step's foot (Si and Si), which are bare. What it costs to uncover a site isn't counted. In the equation, * marks a group on the surface.", "molecules": ["trisilane"], "series": [{"series": "dissociative adsorption, as the face changes (reaction: Si₃H₈(g) → SiH(SiH₃)₂* + H*; crystal: Si; cover of the other sites: H)", "what_changes": "the face", "here": "(001)-2×1 with rebonded SB steps, at two neighbouring rebonded atoms at a step's foot (bare Si and bare Si)"}, {"series": "dissociative adsorption, as the reaction changes (crystal: Si; face: (001)-2×1 with rebonded SB steps; cover of the other sites: H; at two neighbouring rebonded atoms at a step's foot (bare Si and bare Si))", "what_changes": "the reaction", "here": "Si₃H₈(g) → SiH(SiH₃)₂* + H*"}, {"series": "dissociative adsorption, as the cover of the other sites changes (reaction: Si₃H₈(g) → SiH(SiH₃)₂* + H*; crystal: Si; face: (001)-2×1 with rebonded SB steps; at two neighbouring rebonded atoms at a step's foot (bare Si and bare Si))", "what_changes": "the cover of the other sites", "here": "H"}, {"series": "dissociative adsorption, as the site changes (reaction: Si₃H₈(g) → SiH(SiH₃)₂* + H*; crystal: Si; face: (001)-2×1 with rebonded SB steps; cover of the other sites: H)", "what_changes": "the site", "here": "at two neighbouring rebonded atoms at a step's foot (bare Si and bare Si)"}], "method": {"slab": "The slab has 7 atomic layers, and was built at the bulk's r²SCAN+rVV10 lattice constants. Its lowest two layers are held, as is the underside's ending of H. The top's reconstruction and cover were chosen, and weren't tested against others. For this record DFT relaxed all but the 128 held atoms of the slab's 294 (Si₂₀₄H₉₀), in a periodic cell of 15.37 by 30.75 Å at 90° (4.73 nm²) that is 27.5 Å high.", "dft": "Plane-wave PAW DFT in our DFT code, with a cutoff of 510 eV (around which the plane waves fade out), the single k-point (0.25, 0.25), Gaussian smearing of 0.02 eV and a dipole correction. Each gas is one molecule in a box, at the same cutoff. Structures were converged on r²SCAN+rVV10's own forces, to 0.03 eV/Å unless a doubt says otherwise, by our optimiser, in which a learned potential only chooses the next point. Each energy is then a single point with a search for lower electronic states, magnetic ones included. The values in HSE06-D3(BJ), rev-vdW-DF2 and RPBE are such single points on r²SCAN+rVV10's structures, and not those methods' own minima or saddles. RPBE has no dispersion term, so can put a state that dispersion binds, as it does a large adsorbed molecule, far too high.", "search": "Paths were searched with the potential PET-MAD (PET-MAD-S 1.6, learned from r²SCAN without spin), with D3(BJ) added. From 2 choices of reacting atoms it relaxed 112 poses with the bonds half made, tried to climb from 20 of them to saddles, and drove the bonds from 10 other starts, and found 9 paths, repeats included. 3 of the lowest paths were then tried in DFT. The record gives one that runs downhill from the gas if there is one, and otherwise the lowest, preferring those without side reactions. A lower path, or another reaction altogether, may exist. Any barrier between the gas and the path's start wasn't searched for in DFT.", "zero_point_terms": "They are harmonic, from the vibrations of 18 atoms at and around the reacting bonds, with all the others held. Each is for r²SCAN+rVV10's own states, and needn't suit a method whose value is between others."}, "known_errors": ["This sort of step missed our check against measurements. Against 3 measured activation energies of hydrides' and HCl's sticking on Si(001) and Ge(001), with zero-point terms added and the lowest of our mechanisms for each, r²SCAN+rVV10 was off by 0.33 eV on average (98% of their mean size), and too low in each. On the same structures the error was 0.26 eV (77%) in HSE06-D3(BJ), 0.21 eV (62%) in rev-vdW-DF2, 0.19 eV (57%) in RPBE. An apparent activation energy of sticking is only a rough measure of the saddle's energy from the gas.", "In 94 random steps of this kind, a second search with two to four times the tries found a path more than 0.1 eV lower, or one with no barrier, in 6, where barriers averaged 1.0 eV. Six slower ones hadn't ended, and neither search can find a mechanism that wasn't among its routes.", "On our structures, mostly of non-metals, VASP's single points repeated 133 of r²SCAN+rVV10's barriers to 0.008 eV on average (1% of their mean size), and 159 reaction energies to 0.012 eV (1%). A finer k-mesh moved such values by under 0.01 eV on average (under 1%), and by 0.17 eV at most.", "Energies are electronic ones, extrapolated to no smearing, with no zero-point, thermal or entropy terms and no spin–orbit coupling. They hold for this slab and coverage, and the slab's size wasn't varied for this case."], "reacting_bonds": {"site_and_mechanism": "SiH(SiH₃)₂ goes to a surface Si atom and H to the other", "bonds_to_form": ["Si295–Si24", "H304–Si23"], "bonds_to_break": ["Si295–H304"]}, "outcome": "No barrier was found along this path. DFT followed it downhill to the reacted state. It starts 0.15 eV below the reactants apart, with the gas's nearest atom 2.7 Å from one of the surface's. The gas can also stay whole, as the adsorbed complex, and the barrier from that is unknown.", "values": [{"quantity": "barrier from the path's start to its end", "definition": "No saddle was found, in r²SCAN+rVV10. The other methods didn't test that.", "eV": {"r²SCAN+rVV10": 0.0}}, {"quantity": "adsorption energy", "definition": "The energy of the adsorbed complex less that of the reactants apart. It's negative where the gas binds, before it reacts. Only places near the reacting sites were searched.", "eV": {"r²SCAN+rVV10": -0.59, "HSE06-D3(BJ)": -0.87, "rev-vdW-DF2": -0.81, "RPBE": 0.22}, "agreement": "The slab's 3 methods with dispersion agree on the sign, and span 0.28 eV, or 47% of r²SCAN+rVV10's value. RPBE, without dispersion, has the opposite sign to r²SCAN+rVV10.", "zero_point_term_to_add_eV": {"r²SCAN+rVV10": 0.0}}, {"quantity": "reaction energy", "definition": "The energy of the path's end less that of the reactants apart. It's negative where the step releases energy. The product is the minimum in which this path ends, and may not be the lowest.", "eV": {"r²SCAN+rVV10": -2.78, "HSE06-D3(BJ)": -3.05, "rev-vdW-DF2": -2.78, "RPBE": -1.97}, "agreement": "The slab's 3 methods with dispersion agree on the sign, and span 0.27 eV, or 10% of r²SCAN+rVV10's value. RPBE, without dispersion, has the same sign as r²SCAN+rVV10.", "zero_point_term_to_add_eV": {"r²SCAN+rVV10": 0.04}}, {"quantity": "reaction energy to the lowest product found", "definition": "The same equation's energy, to the lowest product of a separate search over sites and conformers, which a learned potential proposed and DFT relaxed. No path to that product was calculated. This case's series take this value. Its route or site, before it relaxed: SiH(SiH₃)₂ goes to a surface Si atom and H to the other. In it Si23 is bonded to Si295, Si55, Si54 and Si27; Si24 is bonded to H304, Si55, Si56 and Si28; Si295 is bonded to H305, Si300, Si296 and Si23; H304 is bonded to Si24. It's the lower of the two in r²SCAN+rVV10, but in RPBE the product of the plain reaction energy lies lower.", "eV": {"r²SCAN+rVV10": -2.83, "HSE06-D3(BJ)": -3.11, "rev-vdW-DF2": -2.83, "RPBE": -1.89}, "agreement": "The slab's 3 methods with dispersion agree on the sign, and span 0.28 eV, or 10% of r²SCAN+rVV10's value. RPBE, without dispersion, has the same sign as r²SCAN+rVV10."}], "notes": ["HSE06-D3(BJ)'s values are less sure, since the program warned of the adsorbed complex (dispersion reference change)."], "states": {"about": "All of these are r²SCAN+rVV10's, unless a key names another method. An atom's number is its place in the cell, and a bonded neighbour is any atom within about 1.3 times the sum of the covalent radii, which at a saddle can be a mere contact. Energies count from the surface before the step, with any arriving gas far away. Stiff vibrations are the harmonic ones above 1300 cm⁻¹, of the atoms around the reacting bonds alone. Bader's charges are left out where their basins were doubtful, and on a slab with covalent bonds between like atoms, where their signs can mislead. Löwdin's are on another scale, and are too positive by the electrons that their orbitals miss, as their mean shows. Atoms' moments are Hirshfeld's. A slab's gap and edges are those of the whole thin slab at its k-points, surface states and underside included, so they aren't the material's own. Those points omit Γ, so they can overstate even the slab's gap, and serve only to compare states. Where a molecule has no bound empty level, its LUMO is a state of its box. The dipole is the whole cell's, and is positive where its positive end is on top.", "in_order": [{"state": "the surface before the step", "is": "a minimum", "bonded_neighbours_Å": {"Si23": "Si55 2.37, Si54 2.38, Si27 2.50", "Si24": "Si55 2.37, Si56 2.38, Si28 2.50"}, "loewdin_charges_e": {"Si23": 0.04, "Si24": 0.04, "mean of all atoms": 0.04}, "moments_muB": {"cell": 0.0, "Si24": 0.59, "Si23": -0.59}, "gap_eV": {"r²SCAN+rVV10": 1.2, "HSE06-D3(BJ)": 1.56}, "band_edges_from_the_vacuum_eV": {"r²SCAN+rVV10": {"highest_filled": -5.09, "lowest_empty": -3.89}, "HSE06-D3(BJ)": {"highest_filled": -5.27, "lowest_empty": -3.71}}, "dipole_e_Å": 0.45}, {"state": "the arriving gas", "is": "a molecule of Si₃H₈", "lengths_Å": {"Si295–H304": 1.49}, "stiff_vibrations_per_cm": [2191, 2198, 2209, 2213, 2217, 2218, 2220, 2222], "bonded_neighbours_Å": {"Si295": "H305 1.49, H304 1.49, Si296 2.34, Si300 2.34", "H304": "Si295 1.49"}, "loewdin_charges_e": {"Si295": 0.24, "H304": -0.06, "mean of all atoms": 0.05}, "homo_lumo_gap_eV": {"r²SCAN+rVV10": 6.35, "HSE06-D3(BJ)": 6.88}}, {"state": "the adsorbed complex", "is": "a minimum off the path, the lowest that was found with the gas whole, which may lie at another site", "energy_eV": -0.59, "lengths_Å": {"Si295–H304": 1.62, "H304–Si23": 1.71, "Si295–Si23": 3.31}, "stiff_vibrations_per_cm": [1673, 2161, 2184, 2191, 2198, 2199, 2232, 2234], "bonded_neighbours_Å": {"Si23": "H304 1.71, Si55 2.35, Si54 2.39, Si27 2.50", "Si295": "H305 1.49, H304 1.62, Si296 2.32, Si300 2.32", "H304": "Si295 1.62, Si23 1.71"}, "loewdin_charges_e": {"Si23": 0.24, "Si295": 0.3, "H304": -0.1, "mean of all atoms": 0.04}, "gap_eV": {"r²SCAN+rVV10": 1.06, "HSE06-D3(BJ)": 1.41}, "dipole_e_Å": 0.66}, {"state": "the path's start", "is": "no minimum, but the point from which DFT's free relaxation began, as the potential's search placed it", "energy_eV": -0.15, "lengths_Å": {"Si295–Si24": 5.1, "H304–Si23": 2.92, "Si295–H304": 1.5}}, {"state": "the path's end", "is": "a minimum", "energy_eV": -2.78, "lengths_Å": {"Si295–Si24": 2.34, "H304–Si23": 1.49, "Si295–H304": 3.8}, "stiff_vibrations_per_cm": [2151, 2158, 2182, 2200, 2208, 2211, 2211, 2216], "bonded_neighbours_Å": {"Si23": "H304 1.49, Si55 2.38, Si54 2.40, Si27 2.51", "Si24": "Si295 2.34, Si55 2.39, Si56 2.40, Si28 2.50", "Si295": "H305 1.49, Si296 2.33, Si24 2.34, Si300 2.35", "H304": "Si23 1.49"}, "loewdin_charges_e": {"Si23": 0.17, "Si24": 0.05, "Si295": 0.1, "H304": -0.05, "mean of all atoms": 0.04}, "gap_eV": {"r²SCAN+rVV10": 1.42, "HSE06-D3(BJ)": 1.85}, "dipole_e_Å": 0.48}]}, "structures": {"about": "Positions in Å of the reacting groups and the atoms that hold them, with the vacuum along +z. The slab is periodic in its plane, so two bonded atoms may be printed a cell apart. The minima and saddles are r²SCAN+rVV10's.", "the path's start": "Si23 7.70 10.66 13.67; Si24 11.51 10.65 13.72; Si27 7.75 13.16 13.57; Si28 11.47 13.15 13.57; Si54 5.75 9.87 12.55; Si55 9.62 9.82 12.56; Si56 13.45 9.87 12.56; Si295 8.69 9.80 17.87; Si296 10.01 7.86 17.73; H297 10.07 7.40 16.32; H298 11.39 8.12 18.21; H299 9.43 6.77 18.56; Si300 9.88 11.64 18.69; H301 11.34 11.34 18.77; H302 9.69 12.82 17.80; H303 9.41 12.00 20.05; H304 8.16 10.12 16.51; H305 7.51 9.54 18.75", "the path's end": "Si23 7.71 10.63 13.74; Si24 11.51 10.67 13.75; Si27 7.75 13.13 13.57; Si28 11.47 13.16 13.53; Si54 5.77 9.88 12.56; Si55 9.61 9.85 12.54; Si56 13.45 9.88 12.58; Si295 11.40 10.35 16.06; Si296 11.44 8.13 16.76; H297 10.28 7.39 16.21; H298 12.70 7.50 16.28; H299 11.41 8.03 18.25; Si300 13.10 11.61 17.09; H301 14.24 10.74 17.47; H302 13.60 12.66 16.16; H303 12.58 12.27 18.31; H304 7.71 10.14 15.15; H305 10.10 10.97 16.47"}, "run_times": ["relaxations with the learned potential PET-MAD and D3(BJ) (294 atoms): 71 s on 8 vCPUs (AMD EPYC).", "r²SCAN+rVV10 relaxation in our DFT code, with the learned potential PET-MAD choosing the steps, 4 runs (294 atoms): 147 to 1,146 s each on 16 vCPUs (AMD EPYC, Intel Xeon).", "a run of our DFT code that needed more memory, 6 runs (294 to 305 atoms): 133 to 494 s each on 16 vCPUs (AMD EPYC, AMD EPYC 9755, Intel Xeon).", "r²SCAN+rVV10 single point in our DFT code, with a search for lower electronic states, 13 runs (294 to 305 atoms): 301 to 1,131 s each on 32 vCPUs (AMD EPYC, Intel Xeon, Intel Xeon 6975P-C).", "search for the step's paths with the learned potential PET-MAD and D3(BJ) (305 atoms): 4,326 s on 16 vCPUs (AMD EPYC).", "r²SCAN+rVV10 relaxation in our DFT code, with the learned potential PET-MAD choosing the steps, 7 runs (294 to 305 atoms): 285 to 691 s each on 32 vCPUs (AMD EPYC, Intel Xeon).", "r²SCAN+rVV10 relaxation of a molecule in our DFT code, with the learned potential PET-MAD choosing the steps (11 atoms): 22 s on 8 vCPUs (AMD EPYC).", "r²SCAN+rVV10 single point of a molecule in our DFT code, with a search for lower electronic states (11 atoms): 31 s on 8 vCPUs (AMD EPYC).", "r²SCAN+rVV10 search for saddles and their ends in our DFT code, with the learned potential PET-MAD choosing the steps (305 atoms): 9,698 s on 32 vCPUs (AMD EPYC).", "search for the lowest product with the learned potential PET-MAD and D3(BJ) (305 atoms): 1,003 s on 16 vCPUs (AMD EPYC).", "rev-vdW-DF2 single point in our DFT code, with a search for lower electronic states, 2 runs (294 to 305 atoms): 224 to 309 s each on 32 vCPUs (AMD EPYC, Intel Xeon 6975P-C).", "RPBE single point in our DFT code, with a search for lower electronic states (305 atoms): 618 s on 16 vCPUs (AMD EPYC 9755).", "HSE06-D3(BJ) single point in our DFT code, with a search for lower electronic states (305 atoms): 56 s on one H100.", "ωB97M-V single point in our DFT code, with a search for lower electronic states (305 atoms): 292 s on one H100.", "rev-vdW-DF2 single point of a molecule in our DFT code, with a search for lower electronic states (11 atoms): 13 s on 8 vCPUs (AMD EPYC).", "RPBE single point of a molecule in our DFT code, with a search for lower electronic states (11 atoms): 8 s on 8 vCPUs (AMD EPYC).", "HSE06-D3(BJ) single point of a molecule in our DFT code, with a search for lower electronic states (11 atoms): 28 s on 8 vCPUs (AMD EPYC).", "RPBE single point in our DFT code, with a search for lower electronic states (294 atoms): 213 s on 32 vCPUs (AMD EPYC).", "HSE06-D3(BJ) single point in our DFT code, with a search for lower electronic states (294 atoms): 51 s on one H200.", "rev-vdW-DF2 single points on 2 structures in our DFT code, with a search for lower electronic states (305 atoms): 324 s on 32 vCPUs (AMD EPYC).", "RPBE single points on 2 structures in our DFT code, with a search for lower electronic states (305 atoms): 828 s on 16 vCPUs (AMD EPYC).", "HSE06-D3(BJ) single points on 2 structures in our DFT code, with a search for lower electronic states (305 atoms): 96 s on one H200.", "r²SCAN+rVV10 force constants by finite differences in our DFT code, 2 runs (305 atoms): 4,176 to 4,672 s each on 16 vCPUs (AMD EPYC).", "r²SCAN+rVV10 force constants by finite differences in our DFT code (11 atoms): 328 s on 8 vCPUs (AMD EPYC).", "r²SCAN+rVV10 force constants by finite differences in our DFT code (294 atoms): 4,057 s on 32 vCPUs (AMD EPYC)."]}